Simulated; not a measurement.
{"formula": "La3Rh2Ge4", "space_group": "C2/m", "property": "plasma frequency and Fermi velocity", "method": {"name": "r²SCAN", "program": "The DFT code and BoltzTraP2 26.3.1", "known_error": "In our tests on 28 metals, its plasma frequencies missed the measured ones by 13% in the median and were mostly too high, most of all in the magnets Fe and FeSn, at 1.7 and 2.6 times the measured."}, "notes": ["BoltzTraP2 interpolated the bands from 853 irreducible k-points. The sums over the Fermi surface are at 300 K, without spin–orbit coupling. The plasma frequency is Drude's, unscreened. All electrons are taken to have one mean free path λ, which isn't calculated. Correlations that make electrons heavier are left out."], "values": {"plasma_frequency_eV": 2.69, "rms_fermi_velocity_1e5_m_per_s": 3.67, "resistivity_times_mean_free_path_1e-16_ohm_m2": 27.7, "lowest_plasma_frequency_eV": 2.05, "highest_plasma_frequency_eV": 3.08, "resistivity_times_mean_free_path_along_best_axis_1e-16_ohm_m2": 23.0, "resistivity_times_mean_free_path_along_worst_axis_1e-16_ohm_m2": 40.3}, "structure": {"cell": {"a": 11.634, "b": 4.315, "c": 8.501, "beta": 109.71}, "sites": [["La", "2a", 0, 0, 0], ["La", "4i", 0.3869, 0, 0.313], ["Rh", "4i", 0.3012, 0, 0.6352], ["Ge", "4i", 0.108, 0, 0.3927], ["Ge", "4i", 0.2861, 0, 0.9245]], "relaxed_in": "r²SCAN", "starting_structure": "a calculated one, made by putting other elements into a structure from the Materials Project or the Crystallography Open Database and relaxing it with the learned potential PET-OMat"}, "ground_state": {"method": "r²SCAN", "program": "dft", "energy_above_hull_meV_per_atom": 31, "magnetic_order": "none"}, "notes_on_the_results": {"notes": ["The plasma frequency is 3.08 eV along b, 2.82 at 14° from a and 2.05 at 14° from the normal to the ab plane, with a root mean square of 2.69. On their own k-mesh, these sums have 0.46 states per eV and atom at the Fermi level.", "The resistivity times λ is 23.0 × 10⁻¹⁶ Ω m² along b, 25.0 at 14° from a and 40.3 at 14° from the normal to the ab plane, with a harmonic mean of 27.7."]}, "run_times": {"this_property": ["r²SCAN single point with band energies, 5 runs (9 atoms, 240 k-points): from 13 s (bands at 128 k-points) to 29 s (bands at 853 k-points) on 16 vCPUs (AMD EPYC), summing to 1.7 min.", "BoltzTraP2, band interpolation and Boltzmann transport, 3 runs (9 atoms, 6 bands): from 4 s (128 irreducible k-points) to 7 s (853 irreducible k-points) on 4 vCPUs (AMD EPYC), summing to 15 s.", "Together these used 28 vCPU-minutes."]}}